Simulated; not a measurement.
{"material": "amorphous Ti₃₀Ga₂₉Ge₂₁Si₂₀ oxide", "family": "optical oxide films and glasses", "design": {"base": "Ti", "second": "Ge", "second_percent": 21, "third": "Ga", "third_percent": 29, "fourth": "Si", "fourth_percent": 20}, "nominal_atomic_percent": {"Ga": 10.16, "Ge": 7.36, "O": 64.97, "Si": 7.01, "Ti": 10.51}, "method": "One cell of this glass, which learned potentials quenched from the melt and DFT then relaxed. One cell's values scatter about the glass's. Springs kept the hot anions from pairing. So fast a quench leaves more disorder than a real glass has, and the composition may really crystallise or unmix. VASP then calculated the cells in r²SCAN+rVV10 at one k-point, without spin. A cell counts as relaxed if no force is over 0.15 eV/Å. A learned potential proposes how the ions follow a strain or a field, and directions in which it slides are pinned. That can leave one cell's modulus a fifth too high. The moduli are Voigt's averages, an upper bound. Neighbours are counted within 1.32 times the cation's usual distance to its three nearest anions, and their means are over the cations. The mean bond length averages each kind of bond's median. The formation energy is from the elements' crystals and molecules, whose runs had their own cutoff and k-meshes, with no correction. The electrons' responses are plain r²SCAN's. The spectrum is of independent electrons on a finer mesh, with the empty bands raised by HSE06's shift. Tauc's line is fitted where α is 30,000 to 200,000 per cm, and no gap is given where it ends well below the cells' lowest transitions. The index is at 633 nm, from ε∞ in a finite field, with that spectrum's dispersion.", "check_against_measurements": {"summary": "Against measurements on dense films and bulk glasses of oxides and oxynitrides, this method's mean error, and its root-mean-square error in a change, were: density 1% low and 5% (45 cases); Young's modulus 18% low and 21% (29 cases); index 1% high and 3% (34 cases); dielectric constant κ 3% low and 37% (76 cases); Tauc gap 13% low and 23% (31 cases, and 1 with no value). Over amorphous materials of all sorts, they were 1% high and 2% for 50 bond lengths, and 1% high and 13% for 53 coordination numbers. No formation energy or thermal conductivity was compared.", "properties": {"density": {"bar": "met", "least_change_taken_as_resolved": "12%"}, "Young's modulus": {"bar": "missed, with an error in a change of 21% (23% among films), against a bar of 11% and 64% for predicting no change", "least_change_taken_as_resolved": "26%"}, "refractive index": {"bar": "missed, with an error in a change of 4.1% among films, against a bar of 3.5% and 19% for predicting no change", "least_change_taken_as_resolved": "7%"}, "dielectric constant κ": {"bar": "missed, with an error in a change of 37% (45% among films), against a bar of 15% and 90% for predicting no change", "least_change_taken_as_resolved": "57%"}, "Tauc gap": {"bar": "missed, with an error in a change of 23%, against a bar of 9% and 39% for predicting no change", "least_change_taken_as_resolved": "26%"}, "mean bond length": {"bar": "missed, with an error in a change of 2.7% among films, against a bar of 2% and 22% for predicting no change", "least_change_taken_as_resolved": "4%"}, "mean coordination number": {"bar": "missed, with an error in a change of 13% (15% among films), against a bar of 10% and 69% for predicting no change", "least_change_taken_as_resolved": "17%"}}}, "atoms_in_the_cell": {"Ga": 10, "Ge": 7, "O": 63, "Si": 7, "Ti": 10}, "density_g_per_cm3": 3.584, "youngs_modulus_gpa": 69.722, "mean_coordination": 4.412, "mean_bond_length_angstrom": 1.803, "formation_energy_ev_per_atom": -2.489, "bulk_modulus_gpa": 61.849, "shear_modulus_gpa": 26.569, "failures": [], "structure_from_the_learned_potential": {"cubic_cell_side_angstrom": 10.995, "positions_angstrom": {"Ga": [[5.928, 3.14, 2.444], [9.254, 7.058, 7.941], [4.328, 4.861, 4.102], [6.804, 3.048, 10.921], [5.564, 10.24, 6.874], [10.339, 1.499, 8.088], [6.167, 5.668, 6.812], [2.79, 9.372, 8.593], [2.212, 2.918, 5.369], [7.449, 3.113, 8.22]], "Ge": [[10.35, 4.399, 8.828], [8.336, 8.242, 10.547], [5.749, 2.821, 5.277], [1.717, 8.428, 0.775], [7.501, 7.176, 2.743], [0.704, 10.918, 5.746], [1.442, 5.394, 4.406]], "O": [[7.173, 3.948, 1.398], [5.289, 1.732, 3.608], [0.923, 9.749, 1.611], [8.887, 1.338, 1.396], [7.961, 7.569, 1.111], [9.509, 8.357, 6.66], [5.868, 8.45, 5.974], [7.987, 8.272, 4.042], [2.516, 7.696, 7.572], [0.399, 1.17, 2.569], [1.346, 9.561, 6.63], [5.243, 9.395, 3.456], [5.121, 6.113, 5.353], [3.648, 2.658, 8.39], [2.658, 0.094, 3.336], [0.429, 10.142, 4.207], [10.832, 5.797, 3.845], [9.06, 0.77, 4.302], [10.136, 5.036, 1.458], [1.623, 1.356, 5.907], [8.284, 5.733, 3.254], [1.182, 6.95, 5.654], [1.662, 3.694, 3.834], [7.836, 1.918, 9.886], [9.633, 7.484, 9.688], [1.711, 4.626, 6.123], [5.437, 0.765, 7.912], [2.166, 8.797, 10.165], [4.478, 10.646, 1.479], [2.78, 0.117, 8.124], [4.685, 9.093, 8.298], [5.713, 7.166, 2.765], [5.14, 8.041, 10.994], [6.391, 3.823, 6.761], [7.163, 7.977, 9.218], [8.633, 1.974, 7.379], [8.306, 9.95, 10.783], [5.194, 6.014, 8.405], [3.068, 2.061, 1.169], [2.978, 6.08, 3.871], [7.498, 10.153, 6.522], [4.036, 3.373, 5.408], [1.762, 4.521, 1.305], [0.797, 6.961, 0.832], [5.658, 1.907, 0.916], [0.186, 3.083, 8.083], [2.65, 5.195, 8.579], [4.13, 0.707, 10.16], [6.152, 4.076, 4.087], [6.037, 3.644, 9.365], [8.624, 4.487, 8.812], [6.811, 1.524, 5.625], [9.549, 3.454, 3.479], [0.3, 4.822, 10.205], [10.363, 0.727, 9.72], [3.248, 8.543, 5.063], [4.509, 10.92, 5.511], [10.264, 0.287, 6.681], [7.734, 6.63, 6.815], [3.125, 8.168, 1.824], [3.862, 4.186, 10.822], [10.734, 5.856, 7.819], [4.233, 4.087, 2.358]], "Si": [[4.002, 1.072, 8.587], [3.136, 3.702, 1.214], [2.051, 8.23, 6.065], [1.154, 10.765, 2.866], [9.694, 4.991, 3.011], [0.517, 5.371, 0.693], [4.289, 1.063, 0.691]], "Ti": [[4.861, 7.853, 4.61], [5.415, 7.706, 9.248], [4.423, 0.079, 3.786], [9.722, 1.739, 2.935], [8.892, 0.667, 10.707], [7.926, 8.362, 5.858], [4.209, 4.241, 9.088], [4.77, 8.737, 1.664], [1.592, 5.937, 7.421], [8.353, 0.722, 5.977]]}}, "structure_relaxed_by_dft": {"cubic_cell_side_angstrom": 11.02, "positions_angstrom": {"Ga": [[5.948, 3.195, 2.424], [9.253, 7.044, 7.971], [4.308, 4.898, 4.101], [6.811, 3.109, 10.911], [5.61, 10.293, 6.892], [10.331, 1.473, 8.12], [6.168, 5.69, 6.793], [2.828, 9.409, 8.597], [2.23, 2.922, 5.464], [7.445, 3.121, 8.201]], "Ge": [[10.344, 4.394, 8.869], [8.317, 8.271, 10.552], [5.765, 2.834, 5.249], [1.765, 8.436, 0.779], [7.513, 7.183, 2.742], [0.743, 10.931, 5.774], [1.381, 5.364, 4.511]], "O": [[7.153, 4.061, 1.347], [5.307, 1.753, 3.604], [0.938, 9.727, 1.633], [8.856, 1.297, 1.383], [8.01, 7.647, 1.135], [9.547, 8.355, 6.682], [5.916, 8.494, 6.008], [7.968, 8.285, 4.061], [2.574, 7.711, 7.603], [0.38, 1.129, 2.55], [1.407, 9.573, 6.658], [5.284, 9.449, 3.435], [5.124, 6.164, 5.326], [3.638, 2.709, 8.354], [2.687, 0.081, 3.299], [0.483, 10.142, 4.232], [10.74, 5.719, 4.071], [9.11, 0.694, 4.278], [10.208, 5.118, 1.584], [1.711, 1.308, 5.953], [8.258, 5.733, 3.282], [1.196, 6.956, 5.716], [1.532, 3.647, 3.957], [7.843, 1.963, 9.873], [9.655, 7.554, 9.711], [1.768, 4.639, 6.24], [5.457, 0.848, 7.856], [2.239, 8.855, 10.208], [4.528, 10.673, 1.429], [2.81, 0.144, 8.175], [4.747, 9.149, 8.316], [5.725, 7.196, 2.758], [5.16, 8.045, 10.997], [6.414, 3.84, 6.729], [7.165, 7.889, 9.225], [8.656, 1.986, 7.362], [8.131, 9.986, 10.728], [5.159, 6.027, 8.375], [3.116, 2.046, 1.158], [2.88, 6.028, 3.869], [7.546, 10.202, 6.55], [4.051, 3.391, 5.408], [1.748, 4.459, 1.306], [0.892, 6.94, 0.788], [5.722, 1.935, 0.926], [0.165, 3.062, 8.155], [2.617, 5.253, 8.721], [4.251, 0.797, 10.141], [6.157, 4.111, 4.071], [6.023, 3.673, 9.343], [8.614, 4.523, 8.793], [6.867, 1.546, 5.572], [9.473, 3.407, 3.455], [0.194, 4.79, 10.297], [10.301, 0.651, 9.738], [3.29, 8.511, 5.066], [4.539, 10.924, 5.503], [10.303, 0.287, 6.675], [7.74, 6.659, 6.81], [3.181, 8.202, 1.834], [3.884, 4.18, 10.844], [10.762, 5.86, 7.877], [4.22, 4.094, 2.363]], "Si": [[4.032, 1.128, 8.574], [3.146, 3.688, 1.205], [2.098, 8.227, 6.086], [1.169, 10.769, 2.871], [9.674, 4.973, 3.097], [0.525, 5.362, 0.731], [4.357, 1.082, 0.667]], "Ti": [[4.945, 7.929, 4.618], [5.403, 7.705, 9.247], [4.446, 0.1, 3.777], [9.722, 1.697, 2.911], [8.818, 0.652, 10.705], [7.973, 8.4, 5.877], [4.198, 4.269, 9.101], [4.82, 8.775, 1.641], [1.604, 5.968, 7.506], [8.392, 0.735, 5.954]]}}, "run_times": ["melt and quench on the learned potential PET-MAD-S 1.6 (with VASP's single points, to correct its pressure), 6 runs (97 to 100 atoms): 3,817 to 7,895 s each on 4 vCPUs (AMD EPYC, Intel Xeon).", "r²SCAN+rVV10 relaxation in VASP, 6 runs (97 to 100 atoms): 999 to 3,384 s each on 16 vCPUs (AMD EPYC, Intel Xeon).", "r²SCAN response to a field in VASP, 4 runs (97 to 100 atoms): 1,052 to 2,341 s each on 16 vCPUs (AMD EPYC, Intel Xeon).", "r²SCAN+rVV10 force constants in VASP, 4 runs (97 to 100 atoms): 1,292 to 1,660 s each on 16 vCPUs (AMD EPYC, Intel Xeon).", "r²SCAN+rVV10 elastic constants in VASP, 6 runs (97 to 100 atoms): 1,808 to 5,322 s each on 16 vCPUs (AMD EPYC, Intel Xeon).", "HSE06 levels in VASP, 4 runs (97 to 100 atoms): 279 to 521 s each on 16 vCPUs (AMD EPYC).", "r²SCAN optical spectrum in VASP, 4 runs (97 to 100 atoms): 505 to 1,067 s each on 16 vCPUs (AMD EPYC, Intel Xeon).", "r²SCAN response to a field in VASP (again, by damped steps, as the Born charges had missed their sum rule), 2 runs (100 atoms): 3,302 to 3,334 s each on 16 vCPUs (AMD EPYC)."]}